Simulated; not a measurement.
{"formula": "Ba(OH)I", "space_group": "Pnma", "property": "point defect", "of": {"defect": "K on Ba's site"}, "method": {"name": "HSE06 supercell at one k-point, with the atoms held where r²SCAN+rVV10 left them after a search in PBEsol, and corrected for its size", "program": "VASP 6.6.1, with our DFT code for the band gap and the permittivities, and pydefect 0.10.1 for the correction", "known_error": "Only two deep acceptors' levels were checked, which were 0.06 and 0.13 eV deeper than measured; it binds localised holes less deeply than our study in r²SCAN, by up to 2 eV in the widest gaps."}, "notes": ["Charges from +1 to −1 were calculated, in a supercell of 64 atoms whose images lie 12.0 Å apart. There, at one mean-value k-point, away from Γ, VASP relaxed ten defect structures with PBEsol, and then, with r²SCAN+rVV10, the best at each charge that the defect held. A relaxation stops, often at its first step in the second functional, once it is predicted to gain under 4 meV more in the first or 8 meV in the second, and that gain is counted. One that runs out of steps may have up to 50 meV left. The size correction (after Kumagai and Oba) uses a static permittivity of 7.2 to 9.9 by axis.", "This K has no valence electron left to give once the defect's charge is −1, so at +1 the further holes are on the host's atoms. Only the nearest neighbours are listed, so longer bonds may be left out.", "The remaining notes are on the crystal's structure and ground state.", "The gap in r²SCAN+rVV10 is typically 20 to 30% too narrow, by our tests.", "With spin–orbit coupling a gap in r²SCAN+rVV10 is usually too narrow, so it needn't be nearer the real one than the gap without."], "caution": "Some of these results are doubtful; see the notes after them.", "values": {"host_band_gap_eV": 5.27, "stable_charges": null, "transition_levels": [{"charges": "+1/-1", "above_valence_band_eV": null, "below_conduction_band_eV": null}]}, "structure": {"cell": {"a": 7.981, "b": 4.481, "c": 11.002}, "sites": [["Ba", "4c", 0.1884, 0.25, 0.0813], ["O", "4c", 0.3676, 0.25, 0.4646], ["H", "4c", 0.285, 0.25, 0.4005], ["I", "4c", 0.4695, 0.25, 0.8195]], "relaxed_in": "r²SCAN+rVV10", "starting_structure": "a calculated one from the Materials Project"}, "ground_state": {"method": "r²SCAN+rVV10", "program": "our DFT code", "energy_above_hull_meV_per_atom": 0, "magnetic_order": "none"}, "notes_on_the_results": {"notes": ["VASP then ran HSE06 on three of the defect's structures and on the perfect cell, with the atoms held. Those are the states that were stable in r²SCAN or might become so, and the hybrid hasn't tested any other charge. The valence-band top is the perfect cell's highest level, moved by r²SCAN's step from its k-point to the true top, and the gap of 5.3 eV is HSE06's by our DFT code. These values leave out spin–orbit coupling, which narrows the ground state's gap by 0.28 eV.", "As the Fermi level rises through the gap, the defect's charge seems to go from +1 to −1. (+1/−1) isn't settled: at a charge of 0, the study in r²SCAN, with self-interaction taken out, traps its hole, and the hybrid binds it less than that study does, and by under 0.6 eV if at all, on a structure from that study. Whatever that state's energy, the charges +1 and −1 cross 0.57 eV above the valence-band top and 4.71 eV below the conduction-band bottom, so the acceptor level is at least that deep. The charge of +1 may not be stable at all, since the state at a charge of 0 may lie lower.", "Counting from the valence-band top, the study from r²SCAN+rVV10's energies, in the same gap, has (0/−1) at 1.16 eV. That study's energy at a charge of 0 isn't plain r²SCAN's, whose self-interaction tends to spread a carrier. The trapped hole's energy is taken from its orbital, as calculated in the same structure without that carrier.", "At a charge of −1, it has 3 O at 2.70 to 2.76 Å, 3 H at 2.88 to 3.27 Å and 5 I at 3.65 to 3.76 Å, where Ba had 3 O at 2.62 Å, 3 H at 3.00 to 3.23 Å and 5 I at 3.65 to 3.70 Å. At a charge of +1, it has 3 O at 2.71 to 2.89 Å, 4 H at 2.80 to 3.02 Å and 5 I at 3.30 to 3.68 Å, where Ba had 3 O at 2.62 Å, 2 H at 3.00 Å and 3 I at 3.66 Å, and lies 0.8 Å off the site, and 2 H atoms have moved 1.5 to 1.9 Å off their sites, and two O have formed a bond of 1.47 Å.", "At a charge of +1, HSE06 leaves a force of 1.0 eV/Å, net of any in the perfect cell, on an atom, so that state might gain up to some tenths of an eV by relaxing. With self-interaction taken out, the study in r²SCAN traps a hole 1.16 eV from the valence-band top, at a charge of 0. Methods can differ by half an eV or more on such a carrier, even on one structure.", "These further numbers aren't settled. A state at a charge of 0 isn't counted, since a carrier is bound less than in r²SCAN with its self-interaction taken out. If it is counted, then by HSE06's own states, at +1, 0 and −1, the metastable (0/−1) lies 0.54 eV above the valence-band top.", "No starting structure put a second hole into the first one's distortion, so a state with two may lie lower than any here, which would deepen its level or add one.", "HSE06 often makes so wide a gap too narrow, by a few tenths of an eV or, in the widest, by over 2 eV, so levels may lie further from one edge or both than is given, and one just inside the true gap may be missed."]}, "run_times": {"this_property": ["Our DFT code, r²SCAN single point, 2 runs (16 atoms): 10 s (30 k-points) and 23 s (108 k-points) on 4 vCPUs (AMD EPYC).", "Our DFT code, r²SCAN single point with band energies (16 atoms, 30 k-points, bands at 66 k-points): 23 s on 16 vCPUs (Intel Xeon).", "Our DFT code, r²SCAN single point with band energies, 2 runs (16 atoms, 30 k-points): 13 s (bands at 6 k-points) and 14 s (bands at 9 k-points) on 4 vCPUs (AMD EPYC).", "Our DFT code, HSE06 single point with band energies (16 atoms, 20 k-points, bands at 2 k-points): 66 s on 16 vCPUs (AMD EPYC).", "Our DFT code, r²SCAN single point with band energies (16 atoms, 72 k-points, bands at 4 k-points): 18 s on 4 vCPUs (Intel Xeon).", "Our DFT code, r²SCAN DFPT Γ-point phonons, permittivity and Born charges with their ground state (16 atoms, 30 k-points, further k-points of its own for the field's response): 44 s on 16 vCPUs (AMD EPYC).", "pydefect, finite-size charge corrections, 21 runs: 2 to 3 s each on 4 vCPUs, summing to 57 s.", "Its runs, timed or not, include those on the perfect crystal, and the semilocal search for the defect's structures."]}}